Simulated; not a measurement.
{"formula": "Sr3CeTh2N6", "space_group": "C2/m", "property": "relaxed structure and formation energy", "method": {"name": "r²SCAN", "program": "our DFT code", "known_error": "On compounds other than oxides and halides in our tests, it missed measured formation enthalpies by 0.06 eV per atom and volumes by 1.6% on average. Its competing phases and elements may have used any of our builds. Put on one zero, their energies agreed within 0.13 meV per atom in nine of ten, but about one magnetic run in fifty ended in another state."}, "notes": ["A learned potential took the relaxation's first steps, and DFT finished it. No distortion of lower symmetry was looked for, except any that an order of spins or orbitals brings, so the crystal may be unstable against one.", "The values with spin–orbit coupling rest on a further run, with no atom moved. All the others leave it out. In our tests on ThN and ThTe, the coupling raised the formation energy by 0.01 eV per atom in our DFT code, but by 0.06 and 0.03 in VASP.", "The hull is built from a list of measured and predicted phases of these elements, in the same method. Most of those were relaxed by a learned potential and then loosely by DFT, which in a few left the potential's cell as it was.", "In our tests the cohesive energies of Th to Cm missed by up to 1 eV per atom.", "A label such as Sr1 counts that element's sites, in the structure's order.", "The formation energy is relative to fcc Sr (ferromagnetic in r²SCAN, unlike the real metal; the moments lower that metal by about 8 meV per Sr atom), fcc Ce, fcc Th and N₂ molecules.", "Our list of phases has no other structure of this formula, so none was compared.", "Thorium has no stable isotope, so this crystal is radioactive.", "The gap in r²SCAN is typically 20 to 30% too narrow, by our tests.", "With spin–orbit coupling a gap in r²SCAN is usually too narrow, so it needn't be nearer the real one than the gap without."], "structure": {"cell": {"a": 6.403, "b": 11.091, "c": 6.419, "beta": 109.4}, "sites": [["Sr", "2a", 0, 0, 0], ["Sr", "4g", 0, 0.3355, 0], ["Ce", "2d", 0, 0.5, 0.5], ["Th", "4h", 0, 0.1668, 0.5], ["N", "4i", 0.2404, 0, 0.7093], ["N", "8j", 0.2343, 0.3354, 0.7095]], "relaxed_in": "r²SCAN", "before_relaxation": {"source": "a calculated one from the Alexandria database", "space_group": "C2/m", "cell": {"a": 6.425, "b": 11.13, "c": 6.439, "beta": 109.41}, "sites": [["Sr", "2a", 0, 0, 0], ["Sr", "4g", 0, 0.3354, 0], ["Ce", "2d", 0, 0.5, 0.5], ["Th", "4h", 0, 0.1668, 0.5], ["N", "4i", 0.2396, 0, 0.7082], ["N", "8j", 0.2342, 0.3351, 0.7083]]}}, "values": {"formation_energy_eV_per_atom": -1.487, "energy_above_hull_meV_per_atom": 3, "cohesive_energy_eV_per_atom": 5.65, "band_gap_eV": 1.31, "gap_is_direct": true, "least_direct_gap_eV": 1.31, "density_g_per_cm3": 7.35, "volume_Å3_per_atom": 17.91, "magnetic_order": "none", "formation_energy_with_spin_orbit_eV_per_atom": -1.491, "band_gap_with_spin_orbit_eV": 1.08, "least_direct_gap_with_spin_orbit_eV": 1.08, "dimensions_of_bonding": 3, "is_polar": false, "nearest_neighbours_Å": {"Ce–N": 2.46, "Th–N": 2.49, "Sr–N": 2.74}, "neighbours": {"Sr1": "6 N (4 at 2.76 and 2 at 2.79 Å) [SrN₆ octahedron, angles 83 to 97°]", "Sr2": "6 N (2 at 2.74, 2 at 2.75 and 2 at 2.80 Å) [SrN₆ octahedron, angles 83 to 97°]", "Ce": "6 N at 2.46 Å, 6 Sr (4 at 3.69 and 2 at 3.70 Å) and 6 Th (2 at 3.69 and 4 at 3.70 Å) [CeN₆ octahedron, angles 84 to 96°]", "Th": "6 N at 2.49 Å, 3 Th (2 at 3.69 and 1 at 3.70 Å), 3 Ce (1 at 3.69 and 2 at 3.70 Å) and 6 Sr (4 at 3.70 and 2 at 3.72 Å) [ThN₆ octahedron, angles 83 to 96°]", "N1": "1 Ce at 2.46 Å, 2 Th at 2.49 Å and 3 Sr (2 at 2.74 and 1 at 2.79 Å)", "N2": "1 Ce at 2.46 Å, 2 Th at 2.49 Å and 3 Sr (1 at 2.75, 1 at 2.76 and 1 at 2.80 Å)"}, "shortest_distances_of_other_pairs_Å": {"Sr–Sr": 3.65}, "lowest_mixture_of_other_formulas": [{"formula": "SrThN2", "space_group": "R-3m", "share_of_atoms": 0.667, "formation_energy_eV_per_atom": -1.535, "structure_is_by_analogy": true}, {"formula": "SrCeN2", "space_group": "R-3m", "share_of_atoms": 0.333, "formation_energy_eV_per_atom": -1.399, "structure_is_from": "the Materials Project"}], "energy_above_that_mixture_meV_per_atom": 3}, "notes_on_the_results": {"notes": ["Through its 6 N, each Sr shares edges with 6 Sr, 2 Ce and 4 Th, and corners with 2 Ce and 4 Th. Through its 6 N, Ce shares edges with 6 Sr and 6 Th, and corners with 6 Sr. Through its 6 N, Th shares edges with 6 Sr, 3 Ce and 3 Th, and corners with 6 Sr.", "No moments survive from a start with parallel spins.", "The band gap is direct, at the zone-boundary point k = (0, 1, 0). Here k is in the reciprocal axes of the conventional cell."]}, "run_times": {"relaxation_and_ground_state": ["The learned potential PET-MAD, first guess at the structure, which DFT may not use (12 atoms): 14 s on 4 vCPUs (AMD EPYC).", "Our DFT code, r²SCAN single point, 3 runs (12 atoms): from 4 s (3×3×3 k-mesh) to 24 s (192 k-points) on 4 vCPUs (AMD EPYC), summing to 41 s.", "Our DFT code, r²SCAN relaxation (12 atoms, 36 k-points, 5 steps): 14 s on 4 vCPUs (AMD EPYC).", "Our DFT code, r²SCAN single point with band energies (12 atoms, 36 k-points, bands at 118 k-points): 10 s on 16 vCPUs (AMD EPYC).", "Our DFT code, r²SCAN single point with band energies, 2 runs (12 atoms, 36 k-points): 7 s (bands at 10 k-points) and 21 s (bands at 69 k-points) on 4 vCPUs (AMD EPYC).", "Our DFT code, r²SCAN+SOC single point with band energies, 2 runs (12 atoms, 3×3×3 k-mesh): 9 s (bands at 9 k-points) and 9 s (with a search for the band edges over many further k-points) on 16 vCPUs (AMD EPYC).", "Together these used 14 vCPU-minutes."]}}